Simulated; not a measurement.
{"formula": "LiCmSe2", "space_group": "I4_1/amd", "property": "refractive index and optical absorption", "method": {"name": "r²SCAN by independent particles, moved to HSE06's gap, without excitons, local fields, phonons or spin–orbit coupling", "program": "dft", "known_error": "We have no test on magnets, and in our tests on 54 other crystals with direct gaps over 1.2 eV, it missed the refractive index measured below the gap by 3% on average."}, "notes": ["In a magnet one shift for all transitions is crude, and those within an ion's own shell, which colour many such crystals, are missing. If p, d or f levels of Cm form a band edge, spin–orbit coupling mixes them, which can brighten a weak or forbidden transition, though not one that parity forbids, and can shrink the spread between polarisations. r²SCAN misplaces the f levels of Cm, so the transitions from or to them are unreliable.", "Spin–orbit coupling, which is left out, narrows the band gap by an estimated 0.29 eV, and may move the onsets by as much.", "The onsets share the error of HSE06's gap. We have no test on such magnets, and in our tests on four magnetic dioxides of actinides HSE06 missed the measured gap by 0.3 eV on average.", "The remaining notes are on the crystal's structure and ground state.", "Nearly all the compounds of Cm from which the hull is built are copies of like elements' compounds, so a missing competing phase is likelier than usual.", "The gap in r²SCAN is typically 20 to 30% too narrow, by our tests.", "With spin–orbit coupling a gap in r²SCAN is usually too narrow, so it needn't be nearer the real one than the gap without.", "r²SCAN can choose the wrong magnetic order, or give one to a crystal that really has none."], "caution": "Some of these results are doubtful; see the notes after them.", "structure": {"origin_choice": 2, "cell": {"a": 5.785, "c": 11.763}, "sites": [["Li", "4a", 0, 0.75, 0.125], ["Cm", "4b", 0, 0.25, 0.375], ["Se", "8e", 0, 0.25, 0.1276]], "relaxed_in": "r²SCAN", "starting_structure": "a calculated one, made by putting other elements into a structure from the Materials Project or the Crystallography Open Database, with its cell estimated from like compounds, by learned potentials and a fit to DFT's volumes"}, "values": {"refractive_index_at_long_wavelengths": 2.57, "electronic_permittivity": 6.61, "refractive_index_at_589_nm": 2.81, "refractive_index_at_589_nm_by_polarisation": {"across c": 2.83, "along c": 2.77}, "birefringence_at_long_wavelengths": 0.041, "birefringence_at_589_nm": 0.064, "abbe_number": null, "onset_of_direct_absorption_at_1_per_μm_eV": 2.83, "onset_above_band_gap_eV": 0.35, "onset_of_direct_absorption_at_10_per_μm_eV": 3.05, "direct_absorption_at_589_nm_per_μm": 0, "efficiency_of_an_ideal_solar_cell_0.5_μm_thick_by_direct_absorption_percent": 6.5}, "ground_state": {"method": "r²SCAN", "program": "dft", "energy_above_hull_meV_per_atom": 10, "magnetic_order": "antiferromagnetic"}, "notes_on_the_results": {"notes": ["Every transition is moved up by 0.34 eV, which makes the least direct gap 2.51 eV, as in HSE06. The band gap in HSE06 is 2.48 eV, and without phonons nothing is absorbed between the two.", "The transition across r²SCAN's least direct gap is forbidden or nearly so: its Kane energy 2|p|²/m is under 0.01 eV. The first transition at that point whose mean Kane energy is 1 eV or more lies 0.77 eV higher.", "Direct absorption that is under 1 per μm, but can still matter in a thick piece, begins at the least direct gap of 2.51 eV.", "Some polarisation reaches 1 per μm at 2.75 eV, and at 2.92 eV all of them do, a spread of 0.17 eV. By axis, it is first reached at 2.85 eV across c and 2.80 eV along c.", "Up to 10 eV, the mean ε₂, smoothed by 0.1 eV, has peaks of 7.6 at 3.5 eV, 8.9 at 5.7 eV and 8.5 at 7.2 eV.", "The mean index rises by 0.2567 from 656 to 486 nm, for an Abbe number of 7.0, which doesn't count, since the crystal absorbs at or near those wavelengths.", "Sunlight (AM1.5G) offers 6.4 mA/cm² above the band gap of 2.48 eV, of which a film 500 nm thick on a mirror, with no reflection at its front, absorbs 3.3. With only the radiative loss of a perfect absorber with that gap, a film's efficiency would be 6.5%.", "The order of its spins splits polarisations that the given structure makes alike, so the spread of the onsets is unsure, and the birefringence may owe something to that order.", "The remaining notes are on the crystal's structure and ground state.", "The crystal lies 10 meV per atom above another structure of this formula, one built by analogy with a form of LiPuSe₂, in space group R-3m."]}, "run_times": {"this_property": ["HSE06 single point with band energies (16 atoms, 25 k-points, bands at 7 k-points, spin-polarised): 7.1 min on 16 vCPUs (Intel Xeon).", "PBEsol+U single point (16 atoms, 15 k-points, spin-polarised): 15 s on 4 vCPUs (Intel Xeon).", "HSE06 single point (16 atoms, 25 k-points, spin-polarised): 2.0 min on 16 vCPUs (AMD EPYC).", "r²SCAN single point with independent-particle optics, 2 runs (16 atoms, 128 k-points, spin-polarised): 1.8 min (1 k-point for the optics, 76 empty bands) and 11 min (120 empty bands, k·p interpolation between the k-points) on 16 vCPUs.", "Together these used 5.9 vCPU-hours."]}}